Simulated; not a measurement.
{"formula": "CoIrS4", "space_group": "P2_1/c", "property": "Mössbauer parameters", "of": {"nucleus": "193Ir"}, "method": {"name": "r²SCAN", "program": "dft", "known_error": "These runs use the DFT code's usual PAW data, as the ground state did."}, "notes": ["The hyperfine field rests on the calculated magnetic order, leaves out its orbital and dipolar parts, which can be as large, and isn't given as a value. It has hardly been tested at this nucleus, and may be several times off.", "Spin–orbit coupling is left out, which can move the gradients at and beside Ir. In our tests it moved some heavy elements' by next to nothing, and Bi's in Bi₂Se₃ by over half.", "The gradients are those of the magnetic state, whose order, uneven filling of the orbitals or slight distortion can give a site a gradient or an asymmetry that the structure's symmetry forbids.", "The remaining notes are on the crystal's structure and ground state.", "Without a U, r²SCAN can turn an insulating sulfide or selenide with moments into a metal, as r²SCAN did GaV₄S₈ in our tests, though most such metals had no gap in HSE06 either.", "r²SCAN can give a metal moments that are too large, or that the real one lacks, and can choose the wrong order."], "structure": {"cell": {"a": 5.655, "b": 5.635, "c": 5.634, "beta": 89.89}, "sites": [["Co", "2a", 0, 0, 0], ["Ir", "2d", 0.5, 0, 0.5], ["S", "4e", 0.1072, 0.11, 0.389], ["S", "4e", 0.3836, 0.613, 0.3871]], "relaxed_in": "r²SCAN", "starting_structure": "a calculated one from the Alexandria database"}, "values": {"sites": {"Ir": {"isomer_shift_mm_per_s": -0.73, "quadrupole_splitting_mm_per_s": -1.04, "Vzz_1e21_V_per_m2": -6.48, "asymmetry": 0.46, "Vzz_axis": "at 66° to its shortest bond (to S)", "contact_hyperfine_field_T": null}}}, "ground_state": {"method": "r²SCAN", "program": "dft", "energy_above_hull_meV_per_atom": 20, "magnetic_order": "ferromagnetic"}, "notes_on_the_results": {"notes": ["The parameters are for atoms at rest. Velocities are for the γ ray of 73 keV. The splitting has the sign of eQVzz, for the ground level's tabulated quadrupole moment Q of +751 mb (Stone, IAEA, INDC(NDS)-0833, 2021).", "At Ir the calculation gives a contact hyperfine field of −4.4 T, counted as positive along the crystal's net spin moment.", "By Löwdin's projections in the DFT code, Ir's d orbitals hold 7.86 electrons, and dxy + dx²−y² − (dxz + dyz)/2 − dz² is −0.14, with z along the axis of Vzz. These counts move charge from anions to cations, so they compare only between sites with like neighbours, and to about 0.03 electron. A positive imbalance makes Vzz more positive, but uneven p orbitals, which aren't counted, often outweigh it.", "The isomer shift is against Ir metal, from the density at the nucleus by a straight line that is fitted to the measured shifts of 7 sites. So few sites make the known error itself unsure, and five of them are complex ions, which we calculated in salts of our own choice."]}, "run_times": {"this_property": ["r²SCAN single point with electric field gradients (12 atoms, 1,008 k-points, spin-polarised): 65 s on 16 vCPUs (Intel Xeon).", "r²SCAN single point with electric field gradients on a coarser k-mesh as a check (12 atoms, 490 k-points, spin-polarised): 73 s on 16 vCPUs (Intel Xeon).", "r²SCAN single point (12 atoms, 560 k-points, spin-polarised): 64 s on 16 vCPUs (AMD EPYC).", "Together these used 54 vCPU-minutes."]}}